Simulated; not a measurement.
{"formula": "ErZnTl", "space_group": "P6_3/mmc", "property": "surface energy and work function", "of": {"face": "(1 1 -2 1)", "terminations": ["half a plane of ZnTl, with Er at 0.55 Å beneath it as cut", "half a plane of ZnTl, with Er at 0.55 Å beneath it as cut"]}, "method": {"name": "r²SCAN on a slab", "program": "our DFT code", "known_error": "In our r²SCAN tests, work functions were 0.2 eV too low on average and up to 0.7 (37 faces of 16 crystals), and five elements' mean surface energies within 21% of measurement; compounds' are untested."}, "notes": ["The surface stress is rough: in our test on one face of a metal, it went from 0.8 to 1.9 N/m with the mesh and the thickness.", "The cut leaves half of one plane on each side, and a face that ends in a whole plane can have very different values.", "The cut breaks 14.8 Er–Tl (3.22 Å), 14.8 Er–Zn (3.22 Å), 6.6 Zn–Tl (2.66 Å) and 1.6 Er–Er (3.62 Å) bonds per nm², for the two new faces together.", "The slab's two sides end in the same planes, but their atoms may lie differently, so its energy and stress are their means, and any pair of numbers has one for each.", "The slab is bare and stoichiometric. A learned potential (PET-OMat) chose its cut and starting positions, from which r²SCAN relaxed it, with its middle held. A reconstruction may have been missed, and no other thickness was tried.", "The values leave out spin–orbit coupling.", "The remaining notes are on the crystal's structure and ground state.", "A real form can lie above another if it is made at high pressure or temperature. DFT can also misrank two forms, as r²SCAN puts rutile above anatase, and hcp Co above bcc.", "Er is calculated as trivalent, with its 4f electrons held in the core, so their moment and levels are left out. Its PAW file is pslibrary's, regenerated with an added f projector that was set by agreement with VASP.", "The ground state's values with spin–orbit coupling are our DFT code's without it, plus the changes that VASP finds in r²SCAN, since our DFT code can't add it with our PAW files that hold 4f electrons in the core."], "caution": "Some of these results are doubtful; see the notes after them.", "structure": {"cell": {"a": 4.612, "c": 7.232}, "sites": [["Er", "2a", 0, 0, 0], ["Zn", "2c", "1/3", "2/3", 0.25], ["Tl", "2d", "1/3", "2/3", 0.75]], "relaxed_in": "r²SCAN", "starting_structure": "a calculated one from the Materials Project", "slab": {"atoms": 60, "thickness_A": 11.0, "surface_cell": {"a": 8.58, "b": 14.18, "gamma": 85.4}}}, "values": {"mean_surface_energy_J_per_m2": 1.15, "work_function_eV": [3.85, 3.81], "mean_tensile_surface_stress_averaged_over_directions_N_per_m": 1.4, "outer_atoms_move_out_from_slab_middle_A": [{"Zn": -0.27, "Tl": 0.19}, {"Zn": -0.33, "Tl": 0.12}]}, "ground_state": {"method": "r²SCAN", "program": "our DFT code", "energy_above_hull_meV_per_atom": 60, "magnetic_order_without_4f_moments": "none"}, "notes_on_the_results": {"notes": ["Relaxed in a learned potential, the crystal itself gains a little by distorting, which may have lowered this surface energy by up to 0.10 J/m².", "Another cut of this face gives 1.17 J/m², as the mean of its two sides.", "Another cut of this face gives 1.16 J/m².", "The remaining notes are on the crystal's structure and ground state.", "The crystal lies 60 meV per atom above another structure of this formula, one built by analogy with a form of ErZnGa, in space group P6_3mc."]}, "run_times": {"this_property": ["The learned potential PET-OMat, first guess at the structure, which DFT may not use (6 atoms): 11 s on 4 vCPUs (AMD EPYC).", "The learned potential PET-OMat, screening and relaxations of candidate slabs, 4 runs (at most 112 atoms): from 58 s (1 face) to 5.2 min (13 faces) on 16 vCPUs (AMD EPYC), summing to 8.8 min.", "Our DFT code, r²SCAN relaxation in a fixed cell, 7 runs (cell with vacuum): from 87 s (48 atoms, 20 k-points, 5 steps) to 5.6 min (84 atoms, 8 k-points, 12 steps) on 16 vCPUs (AMD EPYC), summing to 20 min.", "Our DFT code, r²SCAN single point, 12 runs: from 26 s (6 atoms, 1,470 k-points) to 3.2 min (60 atoms, 28 k-points, cell with vacuum) on 16 vCPUs (AMD EPYC), summing to 19 min.", "Together these used 13 vCPU-hours.", "These runs were for 7 cuts of its faces together."]}}